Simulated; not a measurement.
{"formula": "KC3O3", "space_group": "Fddd", "property": "refractive index and optical absorption", "method": {"name": "r²SCAN by independent particles, moved to HSE06's gap, without excitons, local fields, phonons or spin–orbit coupling", "program": "dft", "known_error": "In our tests on 54 crystals with direct gaps over 1.2 eV, it missed the refractive index measured below the gap by 3% on average, while Abbe numbers were about a quarter too high, and absorption near the edge was often only half the measured."}, "notes": ["Local fields, which are strong in a molecule or a molecular ion, would lower the index most along its bonds, and can halve the birefringence, though they hardly changed a carbonate's.", "The onsets share the error of HSE06's gap. In our tests on 150 semiconductors to which it gave 1 to 4 eV, HSE06 missed the measured gap by 0.3 eV on average, and was up to about 1 eV too narrow in ionic ones.", "Coordinates of k are in the reciprocal axes of the conventional cell.", "The remaining notes are on the crystal's structure and ground state.", "The gap in r²SCAN is typically 20 to 30% too narrow, by our tests."], "structure": {"origin_choice": 2, "cell": {"a": 8.412, "b": 12.119, "c": 15.658}, "sites": [["K", "16f", 0.125, 0.2728, 0.125], ["C", "16g", 0.125, 0.125, 0.5305], ["C", "32h", 0.0267, 0.3699, 0.922], ["O", "16g", 0.125, 0.125, 0.4513], ["O", "32h", 0.0953, 0.3613, 0.2891]], "relaxed_in": "r²SCAN", "starting_structure": "a measured one from the Crystallography Open Database"}, "values": {"refractive_index_at_long_wavelengths": 2.16, "electronic_permittivity": 4.9, "refractive_index_at_589_nm": 2.94, "refractive_index_at_589_nm_by_polarisation": {"along a": 4.69, "along b": 1.67, "along c": 2.47}, "birefringence_at_long_wavelengths": 1.035, "birefringence_at_589_nm": 3.024, "abbe_number": null, "onset_of_direct_absorption_at_1_per_μm_eV": 1.88, "onset_above_band_gap_eV": 0.1, "onset_of_direct_absorption_at_10_per_μm_eV": 1.9, "direct_absorption_at_589_nm_per_μm": 63, "efficiency_of_an_ideal_solar_cell_0.5_μm_thick_by_direct_absorption_percent": 19.6}, "ground_state": {"method": "r²SCAN", "program": "dft", "energy_above_hull_meV_per_atom": 264, "magnetic_order": "none"}, "notes_on_the_results": {"notes": ["Every transition is moved up by 0.44 eV, which makes the least direct gap 1.88 eV, as in HSE06. The band gap in HSE06 is 1.79 eV, and without phonons nothing is absorbed between the two.", "The transition across r²SCAN's least direct gap, at a point near k = (0.51, 0, 0), is weak: its Kane energy 2|p|²/m is 0.70 eV, as a mean over polarisations (0.00 along a, 0.00 along b and 2.1 along c). No transition at that point up to 3.0 eV higher has a mean Kane energy of 1 eV. But absorption is strong just above that gap, so the transition across the least direct gap doesn't describe the edge.", "Some polarisation reaches 1 per μm at 1.88 eV, and at 1.97 eV all of them do, a spread of 0.08 eV. By axis, it is first reached at 1.89 eV along a, 1.97 eV along b and 1.88 eV along c.", "Up to 9 eV, the mean ε₂, smoothed, has peaks of 17 at 2.1 eV, 0.17 at 3.5 eV and 3.6 at 6.0 eV.", "Light of 589 nm lies above the direct gap, so the index there is the real part of a complex one, which we haven't tested and which can change fast with the wavelength. The mean index doesn't rise from 656 nm to 486, where it is 4.24 and 0.93, so it has no Abbe number.", "The mean indices, the absorption, its onsets and the efficiency are from n and k averaged over the three principal polarisations, whose permittivities are the eigenvalues of the complex tensor. The electronic permittivity is the mean of those eigenvalues in the static limit, and so needn't be the mean index squared. At 589 nm the three polarisations have indices of 1.67, 2.47 and 4.69, and coefficients 4πk/λ of 7.4, 66 and 114 per μm. Where the polarisations differ much, a real film or powder can be far from their mean, depending on its grains' size and orientation. Strong transitions at lower photon energies push at least one polarisation's ε₁ near or below zero there. Local fields and those transitions' lifetimes would move and weaken that resonance, so the values at this wavelength are only rough.", "Sunlight (AM1.5G) offers 20.0 mA/cm² above the band gap of 1.79 eV, of which a film 500 nm thick on a mirror, with no reflection at its front, absorbs 14.4 by direct transitions. With only the radiative loss of a perfect absorber with that gap, a film's efficiency would be 19.6%.", "At photon energies where a polarisation has a negative ε₁ and an ε₂ under 0.05, it reflects light and hardly absorbs it, so its k counts as zero in the absorption, the onsets and the efficiency. That holds for a uniform film, and for these smeared lines, which have no far tails. Lines with tails could absorb much of that light, and so could a film of very fine grains, unless all three ε₁ are negative. Counting that k would raise the efficiency from 19.6 to 23.5%."]}, "run_times": {"this_property": ["HSE06 single point with band energies (28 atoms, 45 k-points, bands at 7 k-points): 64 s on 16 vCPUs (AMD EPYC).", "r²SCAN single point with independent-particle optics, 2 runs (28 atoms, 45 k-points): 20 s (1 k-point for the optics, 37 empty bands) and 5.8 min (85 empty bands) on 4 vCPUs (AMD EPYC).", "Together these used 42 vCPU-minutes."]}}